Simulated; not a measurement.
{"formula": "MnRu4Al3", "space_group": "P4/mmm", "property": "relaxed structure and formation energy", "method": {"name": "r²SCAN", "program": "dft", "known_error": "On magnetic metals in our tests, it missed measured formation enthalpies by 0.08 eV per atom and volumes by 2% on average. Its competing phases and elements may have used one too. Put on one zero, their energies agreed within 0.13 meV per atom in nine of ten, but about one magnetic run in fifty ended in another state."}, "notes": ["A learned potential took the relaxation's first steps, and DFT finished it. No distortion of lower symmetry was looked for, except any that an order of spins or orbitals brings, so the crystal may be unstable against one.", "The hull is built from a list of measured and predicted phases of these elements, in the same method. Most of those were relaxed by a learned potential and then loosely by DFT, which in a few left the potential's cell as it was.", "In our tests the cohesive energies of 22 transition metals missed by 0.4 eV per atom on average, and a compound carries its elements' errors in proportion.", "The states at the Fermi level are averaged over about 0.1 eV.", "A label such as Al1 counts that element's sites, in the structure's order.", "The formation energy is relative to antiferromagnetic δ-Mn (lower in r²SCAN than its usual form), hcp Ru and fcc Al.", "Our list of phases has no other structure of this formula, so none was compared.", "r²SCAN can give a metal moments that are too large, or that the real one lacks, and can choose the wrong order."], "structure": {"cell": {"a": 4.207, "c": 5.962}, "sites": [["Mn", "1a", 0, 0, 0], ["Ru", "4i", 0, 0.5, 0.2486], ["Al", "1b", 0, 0, 0.5], ["Al", "1c", 0.5, 0.5, 0], ["Al", "1d", 0.5, 0.5, 0.5]], "relaxed_in": "r²SCAN", "before_relaxation": {"source": "a guess, made by putting other elements into another crystal's structure, and relaxing or resizing it with learned potentials", "space_group": "P4/mmm", "cell": {"a": 4.215, "c": 5.958}, "sites": [["Mn", "1a", 0, 0, 0], ["Ru", "4i", 0, 0.5, 0.2488], ["Al", "1b", 0, 0, 0.5], ["Al", "1c", 0.5, 0.5, 0], ["Al", "1d", 0.5, 0.5, 0.5]]}}, "values": {"formation_energy_eV_per_atom": -0.61, "energy_above_hull_meV_per_atom": 0, "cohesive_energy_eV_per_atom": 5.51, "band_gap_eV": 0.0, "states_at_fermi_level_per_eV_per_atom": 0.54, "unenhanced_sommerfeld_coefficient_mJ_per_K2_per_mol_of_atoms": 1.27, "density_g_per_cm3": 8.5, "volume_Å3_per_atom": 13.19, "magnetic_order": "antiferromagnetic", "kind_of_order_is_decided_in_this_method": true, "net_moment_μB_per_formula_unit": 0.0, "dimensions_of_bonding": 3, "is_polar": false, "nearest_neighbours_Å": {"Mn–Ru": 2.57, "Ru–Al": 2.57}, "neighbours": {"Mn": "8 Ru at 2.57 Å and 6 Al at 2.98 Å", "Ru": "2 Mn at 2.57 Å, 6 Al (2 at 2.57 and 4 at 2.58 Å) and 6 Ru (1 at 2.96, 4 at 2.98 and 1 at 3.00 Å)", "Al1": "8 Ru at 2.58 Å, 4 Al at 2.98 Å and 2 Mn at 2.98 Å", "Al2": "8 Ru at 2.57 Å, 4 Mn at 2.98 Å and 2 Al at 2.98 Å", "Al3": "8 Ru at 2.58 Å and 6 Al at 2.98 Å"}, "lowest_mixture_of_other_formulas": [{"formula": "MnRu6Al5", "space_group": "Cmmm", "share_of_atoms": 0.75, "formation_energy_eV_per_atom": -0.641, "structure_is_from": "Alexandria"}, {"formula": "Ru2MnAl", "space_group": "Fm-3m", "share_of_atoms": 0.25, "formation_energy_eV_per_atom": -0.486, "structure_is_from": "the Materials Project"}], "energy_above_that_mixture_meV_per_atom": -8}, "notes_on_the_results": {"notes": ["The relaxed crystal is itself among the listed phases, one built by analogy with a form of MoRu₄Al₃."]}, "run_times": {"relaxation_and_ground_state": ["The learned potential PET-OMat, first guess at the structure, which DFT may not use (8 atoms): 12 s on 4 vCPUs (Intel Xeon).", "r²SCAN single point, 9 runs: from 10 s (8 atoms, 400 k-points, light settings) to 23 s (8 atoms, 810 k-points, spin-polarised) on 4 vCPUs (AMD EPYC), summing to 2.4 min.", "r²SCAN single point, 4 runs (16 atoms, spin-polarised): from 11 s (256 k-points, light settings) to 20 s (420 k-points) on 16 vCPUs (AMD EPYC), summing to 55 s.", "r²SCAN relaxation, 3 runs (spin-polarised, 4 steps): from 7 s (8 atoms, 392 k-points) to 28 s (16 atoms, 420 k-points) on 16 vCPUs (AMD EPYC), summing to 50 s.", "r²SCAN single point with band energies (16 atoms, 420 k-points, bands at 204 k-points, spin-polarised): 29 s on 16 vCPUs (AMD EPYC).", "Together these used 46 vCPU-minutes."]}}